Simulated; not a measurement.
{"material": "K(110) on N-ended TaN(11−21) (ε-TaN structure)", "family": "metal films on conducting carbides and nitrides", "design": {"metal": "K(110)", "substrate": "epsilon-TaN(11-21):N"}, "interface": "K(110) on N-ended TaN(11−21) (ε-TaN structure)", "metal_structure": "bcc", "model": "A clean film on a clean face, at 0 K. It is strained to a common cell with at least six of its atoms to a layer, and never to a smaller one or a multiple of that, even where the two lattices match, so it usually meets the face at many different sites. The work of adhesion is the work to part them, or twice the metal's surface energy if that is less. The contact angle follows from it by the Young–Dupré equation.", "method": "r²SCAN+rVV10 with PAW at 450 eV, in the DFT code. The learned potential PET-MAD searched for the face's reconstruction and the film's placing, and DFT relaxed the lowest that it found, with the ceramic's lower half held and the film's outer layers rigid. There is no dipole correction. Each material's crystal and surface energy, and an insulator's band edges, were calculated once beforehand, and aren't among this design's timed runs.", "check_against_measurements": {"summary": "The work of adhesion was compared with published wetting, mostly read at second hand (Samsonov 1980, Xiao 1996, Nicholas 1998, Frage 2002, and others). Nearly all is of liquid drops, whose works were divided by 0.78, the median ratio of the liquids' measured tensions to the calculated surface energies. Only six pairs on these crystals were scored, too few for a verdict. Changes between Ag, Cu, Co and Ni on TiN were 0.89 J/m² off, against 1.68 for predicting none. The one change of substrate was 2.7 J/m² off, against a single doubtful angle for Co on ZrN, so the least change is supported only for a change of metal. On TiN and TiC, Ag, Cu, Co and Sn came out 0.5 to 1.2 J/m² too high. Pairs that reacted in the laboratory or were disputed were left out, though some are allowed here, such as Co on TiC. The angle was not scored, and the height is unchecked. Those six are all on the rock salt structure. Two that were found later, Cu on Mo₂C and Ag on Ti₂SnC, were missed by 0.1 and 0.2 J/m². The second was calculated to wet fully, so its value is just twice silver's surface energy. The other structures are unchecked, as are films of Sb, Bi and compounds.", "properties": {"work of adhesion": {"bar": "missed, with an error in a change of 1.30 J/m² where at most 0.45 was allowed, on 4 independent changes where 8 were needed", "least_change_taken_as_resolved": "1.5 J/m²"}}}, "warnings": ["This face's ending names its highest atoms, or an ionic crystal's highest cation, which needn't make up its whole outer plane."], "caution": "Some of these results are doubtful; see the notes after them.", "work_of_adhesion_J_per_m2": 0.26, "work_to_part_J_per_m2": 1.21, "work_to_part_before_sides_relax_J_per_m2": 1.45, "work_to_part_by_PET_MAD_J_per_m2": 1.13, "given_back_as_sides_relax_J_per_m2": {"film": 0.14, "ceramic": 0.1}, "contact_angle_degrees": 0, "metal_surface_energy_J_per_m2": 0.13, "ceramic_surface_energy_mean_of_both_faces_J_per_m2": 3.29, "first_layer_above_highest_ceramic_atom_angstrom": 1.41, "first_layer_to_nearest_ceramic_atom": {"K–Ta": {"least_angstrom": 3.45, "mean_angstrom": 3.55, "film_atoms": 7, "film_atoms_near_the_least": 7, "near_means_within_angstrom": 0.35}, "K–N": {"least_angstrom": 2.57, "mean_angstrom": 2.68, "film_atoms": 7, "film_atoms_near_the_least": 7, "near_means_within_angstrom": 0.35}}, "in_the_top_angstrom_of_a_cell_of_the_bare_face": "2 N and 1 Ta", "area_angstrom2": 140.0, "film_principal_strains": [0.0445, -0.0365], "angle_as_laid_between_film_shortest_in_plane_bond_and_face_shortest_repeat_degrees": 20.5, "k_mesh": [2, 2, 1], "crystals": ["TaN is indexed in P-62m, with a = 5.189 Å, c = 2.904 Å, as DFT relaxed it. It started from the Crystallography Open Database's entry 2106407, which PET-MAD relaxed first."], "structure_relaxed_by_PET_MAD": {"cell_angstrom": [[-11.893, 0.0, 0.0], [4.255, -11.772, 0.0], [0.0, 0.0, 33.069]], "elements": ["Ta", "Ta", "Ta", "Ta", "N", "N", "N", "N", "N", "N", "N", "N", "N", "N", "N", "N", "Ta", "Ta", "Ta", "Ta", "Ta", "Ta", "Ta", "Ta", "Ta", "Ta", "Ta", "Ta", "N", "N", "N", "N", "N", "N", "N", "N", "N", "N", "N", "N", "Ta", "Ta", "Ta", "Ta", "Ta", "Ta", "Ta", "Ta", "Ta", "Ta", "Ta", "Ta", "N", "N", "N", "N", "N", "N", "N", "N", "N", "N", "N", "N", "Ta", "Ta", "Ta", "Ta", "Ta", "Ta", "Ta", "Ta", "Ta", "Ta", "Ta", "Ta", "N", "N", "N", "N", "N", "N", "N", "N", "N", "N", "N", "N", "Ta", "Ta", "Ta", "Ta", "Ta", "Ta", "Ta", "Ta", "Ta", "Ta", "Ta", "Ta", "N", "N", "N", "N", "N", "N", "N", "N", "N", "N", "N", "N", "Ta", "Ta", "Ta", "Ta", "Ta", "Ta", "Ta", "Ta", "K", "K", "K", "K", "K", "K", "K", "K", "K", "K", "K", "K", "K", "K", "K", "K", "K", "K", "K", "K", "K", "K", "K", "K", "K", "K", "K", "K"], "positions_angstrom": [[-2.511, -10.344, 13.616], [-1.663, -4.431, 13.628], [3.475, -10.307, 13.666], [-7.608, -4.443, 13.633], [-5.488, -7.565, 13.523], [-4.627, -1.688, 13.612], [0.415, -7.572, 13.634], [-10.587, -1.68, 13.62], [-8.11, -8.668, 14.622], [-7.325, -2.802, 14.599], [-2.378, -8.673, 14.556], [-1.427, -2.774, 14.593], [-3.082, -5.851, 13.383], [-2.219, 0.033, 13.417], [-9.03, -5.888, 13.411], [-8.177, -0.012, 13.4], [-1.609, -7.496, 13.181], [-0.71, -1.608, 13.154], [-7.501, -7.508, 13.149], [-6.644, -1.629, 13.152], [-5.968, -11.553, 13.037], [-5.113, -5.672, 13.021], [-0.014, -11.558, 13.048], [0.813, -5.681, 13.049], [-4.573, -8.547, 12.095], [-3.731, -2.648, 12.131], [1.349, -8.527, 12.163], [-9.685, -2.652, 12.148], [-1.754, -11.713, 11.757], [-0.914, -5.819, 11.756], [4.191, -11.714, 11.754], [-6.866, -5.822, 11.744], [-2.768, -7.849, 11.388], [-1.93, -1.962, 11.392], [-8.739, -7.86, 11.394], [-7.881, -1.975, 11.392], [-5.429, -10.239, 11.396], [-4.577, -4.336, 11.398], [0.528, -10.218, 11.415], [1.369, -4.341, 11.41], [-1.528, -9.656, 11.146], [-0.683, -3.765, 11.148], [-7.486, -9.658, 11.146], [-6.636, -3.77, 11.143], [-3.797, -11.642, 11.148], [-2.948, -5.74, 11.142], [2.151, -11.626, 11.159], [-8.906, -5.749, 11.154], [-5.939, -6.88, 10.209], [-5.09, -0.996, 10.218], [0.008, -6.881, 10.222], [-11.037, -0.997, 10.218], [-3.153, -10.085, 9.768], [-2.308, -4.199, 9.768], [2.793, -10.085, 9.768], [-8.254, -4.199, 9.768], [-4.168, -6.219, 9.424], [-3.323, -0.333, 9.424], [1.778, -6.219, 9.424], [-9.269, -0.333, 9.424], [-6.836, -8.531, 9.424], [-5.99, -2.645, 9.424], [-0.889, -8.531, 9.424], [-0.044, -2.645, 9.424], [-5.237, -9.967, 9.216], [-4.392, -4.081, 9.216], [0.709, -9.967, 9.216], [-10.338, -4.081, 9.216], [-2.973, -8.005, 9.216], [-2.128, -2.119, 9.216], [-8.92, -8.005, 9.216], [-8.074, -2.119, 9.216], [-2.27, -11.103, 8.24], [-1.424, -5.217, 8.24], [3.677, -11.103, 8.24], [-7.37, -5.217, 8.24], [-4.545, -8.475, 7.776], [-3.699, -2.589, 7.776], [1.402, -8.475, 7.776], [-9.646, -2.589, 7.776], [-6.428, -10.461, 7.514], [-5.583, -4.575, 7.514], [-0.482, -10.461, 7.514], [0.364, -4.575, 7.514], [-2.314, -6.898, 7.514], [-1.468, -1.012, 7.514], [-8.26, -6.898, 7.514], [-7.414, -1.012, 7.514], [-6.646, -8.32, 7.27], [-5.8, -2.434, 7.27], [-0.7, -8.32, 7.27], [0.146, -2.434, 7.27], [-4.402, -6.379, 7.268], [-3.557, -0.493, 7.268], [1.544, -6.379, 7.268], [-9.503, -0.493, 7.268], [-3.62, -9.545, 6.273], [-2.775, -3.659, 6.273], [2.326, -9.545, 6.273], [-8.721, -3.659, 6.273], [-6.033, -6.763, 5.946], [-5.188, -0.877, 5.946], [-0.087, -6.763, 5.946], [-11.134, -0.877, 5.946], [-1.861, -8.825, 5.5], [-1.016, -2.939, 5.5], [-7.808, -8.825, 5.5], [-6.962, -2.939, 5.5], [-4.586, -11.186, 5.503], [-3.74, -5.3, 5.503], [1.361, -11.186, 5.503], [-9.686, -5.3, 5.503], [-6.702, -10.635, 5.502], [-5.856, -4.749, 5.502], [-0.755, -10.635, 5.502], [0.09, -4.749, 5.502], [-2.104, -6.651, 5.502], [-1.259, -0.765, 5.502], [-8.051, -6.651, 5.502], [-7.205, -0.765, 5.502], [-5.198, -8.632, 15.813], [-10.145, -12.645, 16.057], [-6.729, -15.029, 15.833], [-4.997, -18.649, 16.085], [-4.269, -12.73, 16.004], [-12.558, -15.172, 15.767], [-12.0, -9.02, 15.916], [-5.496, -7.525, 20.14], [-9.882, -9.361, 20.112], [-7.014, -12.636, 20.009], [-3.998, -15.863, 19.85], [-14.377, -10.845, 19.942], [-11.497, -14.302, 20.207], [-8.418, -17.641, 19.769], [-6.12, -10.147, 23.82], [-10.609, -11.829, 23.82], [-7.694, -15.192, 23.82], [-4.779, -18.556, 23.82], [-3.205, -13.51, 23.82], [-12.183, -16.874, 23.82], [-13.523, -8.465, 23.82], [-5.332, -7.624, 27.569], [-9.822, -9.306, 27.569], [-6.907, -12.67, 27.569], [-3.992, -16.033, 27.569], [-14.311, -10.988, 27.569], [-11.396, -14.351, 27.569], [-8.481, -17.715, 27.569]]}, "structure_relaxed_by_DFT": {"cell_angstrom": [[-11.893, 0.0, 0.0], [4.255, -11.772, 0.0], [0.0, 0.0, 33.069]], "elements": ["Ta", "Ta", "Ta", "Ta", "N", "N", "N", "N", "N", "N", "N", "N", "N", "N", "N", "N", "Ta", "Ta", "Ta", "Ta", "Ta", "Ta", "Ta", "Ta", "Ta", "Ta", "Ta", "Ta", "N", "N", "N", "N", "N", "N", "N", "N", "N", "N", "N", "N", "Ta", "Ta", "Ta", "Ta", "Ta", "Ta", "Ta", "Ta", "Ta", "Ta", "Ta", "Ta", "N", "N", "N", "N", "N", "N", "N", "N", "N", "N", "N", "N", "Ta", "Ta", "Ta", "Ta", "Ta", "Ta", "Ta", "Ta", "Ta", "Ta", "Ta", "Ta", "N", "N", "N", "N", "N", "N", "N", "N", "N", "N", "N", "N", "Ta", "Ta", "Ta", "Ta", "Ta", "Ta", "Ta", "Ta", "Ta", "Ta", "Ta", "Ta", "N", "N", "N", "N", "N", "N", "N", "N", "N", "N", "N", "N", "Ta", "Ta", "Ta", "Ta", "Ta", "Ta", "Ta", "Ta", "K", "K", "K", "K", "K", "K", "K", "K", "K", "K", "K", "K", "K", "K", "K", "K", "K", "K", "K", "K", "K", "K", "K", "K", "K", "K", "K", "K"], "positions_angstrom": [[-2.612, -10.339, 13.6], [-1.777, -4.433, 13.612], [3.369, -10.316, 13.63], [-7.708, -4.439, 13.613], [-5.486, -7.529, 13.544], [-4.634, -1.652, 13.608], [0.428, -7.536, 13.622], [-10.592, -1.653, 13.61], [-8.258, -8.64, 14.532], [-7.439, -2.766, 14.535], [-2.479, -8.632, 14.478], [-1.543, -2.743, 14.528], [-3.091, -5.999, 13.291], [-2.231, -0.118, 13.322], [-9.036, -6.026, 13.318], [-8.182, -0.15, 13.314], [-1.588, -7.509, 13.146], [-0.709, -1.631, 13.135], [-7.49, -7.524, 13.132], [-6.642, -1.644, 13.136], [-5.956, -11.535, 13.038], [-5.102, -5.646, 13.027], [-0.012, -11.534, 13.051], [0.825, -5.654, 13.051], [-4.55, -8.546, 12.142], [-3.705, -2.652, 12.163], [1.38, -8.53, 12.176], [-9.658, -2.653, 12.165], [-1.74, -11.692, 11.779], [-0.898, -5.798, 11.78], [4.206, -11.69, 11.779], [-6.845, -5.798, 11.776], [-2.778, -7.861, 11.341], [-1.937, -1.971, 11.345], [-8.738, -7.866, 11.35], [-7.885, -1.981, 11.345], [-5.413, -10.222, 11.37], [-4.563, -4.324, 11.37], [0.539, -10.21, 11.385], [1.381, -4.329, 11.381], [-1.529, -9.662, 11.133], [-0.683, -3.772, 11.134], [-7.478, -9.662, 11.133], [-6.632, -3.774, 11.13], [-3.786, -11.642, 11.135], [-2.937, -5.747, 11.129], [2.162, -11.631, 11.143], [-8.889, -5.752, 11.139], [-5.954, -6.865, 10.215], [-5.107, -0.98, 10.222], [-0.007, -6.866, 10.224], [-11.054, -0.981, 10.222], [-3.153, -10.085, 9.768], [-2.308, -4.199, 9.768], [2.793, -10.085, 9.768], [-8.254, -4.199, 9.768], [-4.168, -6.219, 9.424], [-3.323, -0.333, 9.424], [1.778, -6.219, 9.424], [-9.269, -0.333, 9.424], [-6.836, -8.531, 9.424], [-5.99, -2.645, 9.424], [-0.889, -8.531, 9.424], [-0.044, -2.645, 9.424], [-5.237, -9.967, 9.216], [-4.392, -4.081, 9.216], [0.709, -9.967, 9.216], [-10.338, -4.081, 9.216], [-2.973, -8.005, 9.216], [-2.128, -2.119, 9.216], [-8.92, -8.005, 9.216], [-8.074, -2.119, 9.216], [-2.27, -11.103, 8.24], [-1.424, -5.217, 8.24], [3.677, -11.103, 8.24], [-7.37, -5.217, 8.24], [-4.545, -8.475, 7.776], [-3.699, -2.589, 7.776], [1.402, -8.475, 7.776], [-9.646, -2.589, 7.776], [-6.428, -10.461, 7.514], [-5.583, -4.575, 7.514], [-0.482, -10.461, 7.514], [0.364, -4.575, 7.514], [-2.314, -6.898, 7.514], [-1.468, -1.012, 7.514], [-8.26, -6.898, 7.514], [-7.414, -1.012, 7.514], [-6.646, -8.32, 7.27], [-5.8, -2.434, 7.27], [-0.7, -8.32, 7.27], [0.146, -2.434, 7.27], [-4.402, -6.379, 7.268], [-3.557, -0.493, 7.268], [1.544, -6.379, 7.268], [-9.503, -0.493, 7.268], [-3.62, -9.545, 6.273], [-2.775, -3.659, 6.273], [2.326, -9.545, 6.273], [-8.721, -3.659, 6.273], [-6.033, -6.763, 5.946], [-5.188, -0.877, 5.946], [-0.087, -6.763, 5.946], [-11.134, -0.877, 5.946], [-1.861, -8.825, 5.5], [-1.016, -2.939, 5.5], [-7.808, -8.825, 5.5], [-6.962, -2.939, 5.5], [-4.586, -11.186, 5.503], [-3.74, -5.3, 5.503], [1.361, -11.186, 5.503], [-9.686, -5.3, 5.503], [-6.702, -10.635, 5.502], [-5.856, -4.749, 5.502], [-0.755, -10.635, 5.502], [0.09, -4.749, 5.502], [-2.104, -6.651, 5.502], [-1.259, -0.765, 5.502], [-8.051, -6.651, 5.502], [-7.205, -0.765, 5.502], [-5.128, -8.631, 15.839], [-10.24, -12.568, 16.017], [-6.838, -14.969, 15.885], [-5.066, -18.577, 16.036], [-4.3, -12.648, 15.994], [-12.658, -15.111, 15.841], [-12.144, -8.953, 15.98], [-5.384, -7.476, 20.161], [-9.84, -9.228, 20.131], [-6.954, -12.494, 20.025], [-4.036, -15.909, 19.951], [-14.284, -10.906, 19.93], [-11.425, -14.255, 20.26], [-8.534, -17.584, 19.771], [-6.108, -10.109, 23.751], [-10.597, -11.791, 23.751], [-7.682, -15.154, 23.751], [-4.767, -18.518, 23.751], [-3.193, -13.472, 23.751], [-12.171, -16.836, 23.751], [-13.512, -8.427, 23.751], [-5.321, -7.586, 27.5], [-9.81, -9.268, 27.5], [-6.895, -12.631, 27.5], [-3.98, -15.995, 27.5], [-14.299, -10.95, 27.5], [-11.384, -14.313, 27.5], [-8.469, -17.677, 27.5]]}, "work_of_adhesion_is_capped": "The calculated work to part is larger than the metal's own work of cohesion, so the work of adhesion is the latter. The work to part is the interface's, and a margin of under about 0.1 J/m² doesn't settle which would break first.", "notes_on_the_results": {"warnings": ["The first layer's atoms have moved sideways against one another by 1.2 Å in rms, so that layer has turned or rearranged under the rest of the film, and the results are for that structure. In PET-MAD this placing takes 1.13 J/m² to part, against a median of 1.13 for all 16.", "The ceramic's top, from which the height is taken, is at its highest N, and 0.20 Å above the bare face's. Of the atoms in its outer 1 Å, 4 of 8 N have risen by 0.17 to 0.21 Å. The rest have kept their heights within 0.1 Å."]}, "run_times": ["search of a film's placings with PET-MAD (148 atoms): 142 s on 16 vCPUs (AMD EPYC).", "r²SCAN+rVV10 relaxation of a slab, 5 runs (28 to 148 atoms): 28 to 496 s each on 16 vCPUs (AMD EPYC, Intel Xeon)."]}